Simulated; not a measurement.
{"formula": "Bi3AuO6", "space_group": "P2/m", "property": "effective masses", "method": {"name": "r²SCAN without spin–orbit coupling or phonons, as the bare bands' conductivity masses, averaged over each edge's carriers at 300 K", "program": "The DFT code and BoltzTraP2 26.3.1", "known_error": "In our tests against HSE06 with spin–orbit coupling, r²SCAN's mean masses were 8% off for the electrons of 12 semiconductors and 13% off for the holes of nine, which were mostly too light."}, "notes": ["A carrier's mass is the harmonic mean over directions.", "The distance to the next band is the least at one k-point, among the states within 0.1 eV of the edge.", "Coordinates of k are in the reciprocal axes of the conventional cell.", "The remaining notes are on the crystal's structure and ground state.", "In our tests on compounds of Rh, Ir, Pd, Pt or Au with oxygen or a halogen, the gap in r²SCAN was typically 30 to 50% narrower than HSE06's, which may itself be too wide."], "caution": "Some of these results are doubtful; see the notes after them.", "values": {"electron_mass_mₑ": 1.2, "electron_masses_by_direction_mₑ": {"along b": 0.69, "at 8° from a": 1.2, "at 8° from the normal to the ab plane": 4.5}, "electron_density_of_states_mass_mₑ": 1.5, "effective_density_of_conduction_states_at_300_K_per_cm3": 4.4e+19, "conduction_bottom_at": "zone-boundary point k = (0.5, 0.5, 0)", "distance_to_the_next_conduction_band_eV": 1.58, "hole_mass_mₑ": 2.0, "hole_masses_by_direction_mₑ": {"at 4° from c": 1.2, "along b": 2.9, "at 4° from the normal to the bc plane": 3.0}, "hole_density_of_states_mass_mₑ": 5.4, "effective_density_of_valence_states_at_300_K_per_cm3": 3.1e+20, "valence_top_at": "zone-boundary point k = (0.5, 0.5, 0)", "distance_to_the_next_valence_band_eV": 0.07}, "structure": {"cell": {"a": 3.981, "b": 5.66, "c": 6.98, "beta": 100.2}, "sites": [["Bi", "1a", 0, 0, 0], ["Bi", "2n", 0.3904, 0.5, 0.7389], ["Au", "1c", 0, 0, 0.5], ["O", "2j", 0.5, 0.2674, 0], ["O", "4o", 0.0679, 0.2424, 0.3016]], "relaxed_in": "r²SCAN", "starting_structure": "a calculated one, made by putting other elements into a structure from the Materials Project or the Crystallography Open Database and relaxing it with the learned potential PET-OMat"}, "ground_state": {"method": "r²SCAN", "program": "dft", "energy_above_hull_meV_per_atom": 24, "magnetic_order": "none"}, "notes_on_the_results": {"notes": ["HSE06 puts the valence top at zone-boundary point k = (0.5, 0, −0.5), so the holes' masses may differ from these.", "The remaining notes are on the crystal's structure and ground state.", "The crystal's relaxation began in space group P-1 with 10 atoms in the primitive cell, and ended within 0.03 Å of the higher symmetry of space group P2/m."]}, "run_times": {"this_property": ["r²SCAN single point with band energies, 5 runs (10 atoms, 60 k-points): from 8 s (bands at 178 k-points) to 11 s (bands at 293 k-points) on 16 vCPUs (AMD EPYC), summing to 46 s.", "BoltzTraP2, band interpolation and Boltzmann transport (10 atoms, 4 bands, 703 irreducible k-points): 15 s on 4 vCPUs (AMD EPYC).", "Together these used 13 vCPU-minutes."]}}